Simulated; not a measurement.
{"formula": "Nb2FeNiSn2", "space_group": "I-42d", "property": "electric field gradients and quadrupole couplings", "method": {"name": "r²SCAN", "program": "our DFT code", "known_error": "In our tests on 74 crystals, 83 quadrupole couplings of various elements lay typically 10% from the measured ones, and within 25% four times in five, though small ones can be far off."}, "notes": ["The gradients are for atoms at rest. Vzz is the tensor's principal value of largest size. A coupling is the size of eQVzz/h, for the isotope's tabulated quadrupole moment Q (Stone, IAEA, INDC(NDS)-0833, 2021).", "Spin–orbit coupling is left out, which can move the gradients at and beside Sn. In our tests it moved some heavy elements' by next to nothing, and Bi's in Bi₂Se₃ by over half.", "The gradient at Ni is less sure than the known error says. In our repeats of gradients over 0.3 × 10²¹ V/m² that passed our other checks, our DFT code's and VASP's sizes differed by over a quarter at 17 of 48 sites of Ni and 12 of 44 of Ir, against 4% of all others.", "The remaining notes are on the crystal's structure and ground state.", "In an intermetallic compound, boride, carbide or silicide of a transition metal, the gap in r²SCAN can be too wide as well as too narrow."], "caution": "Some of these results are doubtful; see the notes after them.", "values": {"sites": {"Nb": {"Vzz_1e21_V_per_m2": -2.76, "asymmetry": 0.78, "Vzz_axis": "at 34° to its shortest bond (to Fe)", "isotope": "93Nb", "quadrupole_coupling_size_MHz": 21.4, "highest_NQR_line_MHz": 3.38}, "Fe": {"Vzz_1e21_V_per_m2": 0.87, "asymmetry": 0.0}, "Ni": {"Vzz_1e21_V_per_m2": -0.79, "asymmetry": 0.0, "isotope": "61Ni", "quadrupole_coupling_size_MHz": 3.11, "highest_NQR_line_MHz": 1.55}, "Sn": {"Vzz_1e21_V_per_m2": -1.82, "asymmetry": 0.87}}}, "structure": {"cell": {"a": 5.955, "c": 11.897}, "sites": [["Nb", "8d", 0.2378, 0.25, 0.125], ["Fe", "4a", 0, 0, 0], ["Ni", "4b", 0, 0, 0.5], ["Sn", "8d", 0.745, 0.25, 0.125]], "relaxed_in": "r²SCAN", "starting_structure": "a calculated one from the Open Quantum Materials Database"}, "ground_state": {"method": "r²SCAN", "program": "our DFT code", "energy_above_hull_meV_per_atom": 0, "magnetic_order": "none"}, "notes_on_the_results": {"notes": ["By Löwdin's projections, Nb's d orbitals hold 4.31 electrons, and dxy + dx²−y² − (dxz + dyz)/2 − dz² is −0.13, with z along the axis of Vzz. These counts move charge from anions to cations, so they compare only between sites with like neighbours, and to about 0.03 electron. A positive imbalance makes Vzz more positive, but uneven p orbitals, which aren't counted, often outweigh it.", "Where the asymmetry is near 1, Vzz's sign and axis say little."]}, "run_times": {"this_property": ["Our DFT code, r²SCAN single point with electric field gradients (12 atoms, 200 k-points): 25 s on 4 vCPUs (AMD EPYC).", "Our DFT code, r²SCAN single point (12 atoms, 200 k-points): 34 s on 4 vCPUs (AMD EPYC).", "Together these used 3.9 vCPU-minutes."]}}